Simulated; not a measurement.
{"formula": "Zr6ZnGa", "space_group": "Pm-3", "property": "relaxed structure and formation energy", "method": {"name": "r²SCAN", "program": "dft", "known_error": "On alloys and other crystals with few anions or none in our tests, it missed measured formation enthalpies by 0.05 eV per atom and volumes by 1.5% on average. Its competing phases and elements may have used any of our builds. Put on one zero, their energies agreed within 0.13 meV per atom in nine of ten, but about one magnetic run in fifty ended in another state."}, "notes": ["A learned potential took the relaxation's first steps, and DFT finished it. No distortion of lower symmetry was looked for, except any that an order of spins or orbitals brings, so the crystal may be unstable against one.", "The hull is built from a list of measured and predicted phases of these elements, in the same method. Most of those were relaxed by a learned potential and then loosely by DFT, which in a few left the potential's cell as it was.", "In our tests the cohesive energies of 22 transition metals missed by 0.4 eV per atom on average, and a compound carries its elements' errors in proportion.", "The states at the Fermi level are averaged over about 0.1 eV.", "The formation energy is relative to ω-Zr (lower in r²SCAN than its usual form), hcp Zn and α-Ga.", "Our list of phases has no other structure of this formula, so none was compared."], "structure": {"cell": {"a": 5.493}, "sites": [["Zr", "6f", 0.2494, 0, 0.5], ["Zn", "1a", 0, 0, 0], ["Ga", "1b", 0.5, 0.5, 0.5]], "relaxed_in": "r²SCAN", "before_relaxation": {"source": "a calculated one from the Alexandria database", "space_group": "Pm-3", "cell": {"a": 5.508}, "sites": [["Zr", "6f", 0.2496, 0, 0.5], ["Zn", "1a", 0, 0, 0], ["Ga", "1b", 0.5, 0.5, 0.5]]}}, "values": {"formation_energy_eV_per_atom": -0.234, "energy_above_hull_meV_per_atom": 46, "cohesive_energy_eV_per_atom": 5.04, "band_gap_eV": 0.0, "states_at_fermi_level_per_eV_per_atom": 0.38, "unenhanced_sommerfeld_coefficient_mJ_per_K2_per_mol_of_atoms": 0.89, "density_g_per_cm3": 6.84, "volume_Å3_per_atom": 20.72, "magnetic_order": "none", "dimensions_of_bonding": 3, "is_polar": false, "nearest_neighbours_Å": {"Zr–Zr": 2.74, "Zr–Ga": 3.07, "Zr–Zn": 3.07}, "neighbours": {"Zr": "10 Zr (1 at 2.74, 1 at 2.75 and 8 at 3.36 Å), 2 Zn at 3.07 Å and 2 Ga at 3.07 Å", "Zn": "12 Zr at 3.07 Å [icosahedron]", "Ga": "12 Zr at 3.07 Å [icosahedron]"}, "lowest_mixture_of_other_formulas": [{"formula": "Zr2Ga", "space_group": "I4/mcm", "share_of_atoms": 0.375, "formation_energy_eV_per_atom": -0.53, "structure_is_from": "the Materials Project"}, {"formula": "Zr", "share_of_atoms": 0.375}, {"formula": "ZrZn", "space_group": "Pm-3m", "share_of_atoms": 0.25, "formation_energy_eV_per_atom": -0.322, "structure_is_from": "the Materials Project"}], "energy_above_that_mixture_meV_per_atom": 46}, "notes_on_the_results": {"notes": ["The relaxed crystal is itself among the listed phases, one from Alexandria.", "No lower state came from starting with parallel spins."]}, "run_times": {"relaxation_and_ground_state": ["The learned potential PET-MAD, first guess at the structure, which DFT may not use (8 atoms): 15 s on 4 vCPUs (Intel Xeon).", "r²SCAN single point, 5 runs (8 atoms): from 7 s (250 k-points, light settings) to 9 s (250 k-points, spin-polarised, light settings) on 4 vCPUs (AMD EPYC), summing to 43 s.", "r²SCAN relaxation (8 atoms, 250 k-points, 4 steps): 12 s on 4 vCPUs (AMD EPYC).", "r²SCAN single point with band energies (8 atoms, 250 k-points, bands at 98 k-points): 12 s on 4 vCPUs (AMD EPYC).", "Together these used 5.5 vCPU-minutes."]}}